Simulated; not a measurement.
{"material": "amorphous Al₇₈Ta₁₅La₇ oxide", "family": "amorphous high-κ oxides", "design": {"base": "Al", "second": "Ta", "second_percent": 15, "third": "La", "third_percent": 7, "fourth": null, "fourth_percent": 0, "nitrogen": 0}, "nominal_atomic_percent": {"Al": 29.43, "La": 2.64, "O": 62.26, "Ta": 5.66}, "method": "One cell of this glass, which learned potentials quenched from the melt and DFT then relaxed. One cell's values scatter about the glass's. Springs kept the hot anions from pairing. So fast a quench leaves more disorder than a real glass has, and the composition may really crystallise or unmix. VASP then calculated the cells in r²SCAN+rVV10 at one k-point, without spin. A cell counts as relaxed if no force is over 0.15 eV/Å. A learned potential proposes how the ions follow a strain or a field, and directions in which it slides are pinned. That can leave one cell's modulus a fifth too high. The moduli are Voigt's averages, an upper bound. Neighbours are counted within 1.32 times the cation's usual distance to its three nearest anions, and their means are over the cations. The mean bond length averages each kind of bond's median. The formation energy is from the elements' crystals and molecules, whose runs had their own cutoff and k-meshes, with no correction. The electrons' responses are plain r²SCAN's. The spectrum is of independent electrons on a finer mesh, with the empty bands raised by HSE06's shift. Tauc's line is fitted where α is 30,000 to 200,000 per cm, and no gap is given where it ends well below the cells' lowest transitions. The index is at 633 nm, from ε∞ in a finite field, with that spectrum's dispersion.", "check_against_measurements": {"summary": "Against measurements on dense films and bulk glasses of oxides and oxynitrides, this method's mean error, and its root-mean-square error in a change, were: density 1% low and 5% (45 cases); Young's modulus 18% low and 21% (29 cases); index 1% high and 3% (34 cases); dielectric constant κ 3% low and 37% (76 cases); Tauc gap 13% low and 23% (31 cases, and 1 with no value). Over amorphous materials of all sorts, they were 1% high and 2% for 50 bond lengths, and 1% high and 13% for 53 coordination numbers. No formation energy or thermal conductivity was compared.", "properties": {"density": {"bar": "met", "least_change_taken_as_resolved": "12%"}, "Young's modulus": {"bar": "missed, with an error in a change of 21% (23% among films), against a bar of 11% and 64% for predicting no change", "least_change_taken_as_resolved": "26%"}, "refractive index": {"bar": "missed, with an error in a change of 4.1% among films, against a bar of 3.5% and 19% for predicting no change", "least_change_taken_as_resolved": "7%"}, "dielectric constant κ": {"bar": "missed, with an error in a change of 37% (45% among films), against a bar of 15% and 90% for predicting no change", "least_change_taken_as_resolved": "57%"}, "Tauc gap": {"bar": "missed, with an error in a change of 23%, against a bar of 9% and 39% for predicting no change", "least_change_taken_as_resolved": "26%"}, "mean bond length": {"bar": "missed, with an error in a change of 2.7% among films, against a bar of 2% and 22% for predicting no change", "least_change_taken_as_resolved": "4%"}, "mean coordination number": {"bar": "missed, with an error in a change of 13% (15% among films), against a bar of 10% and 69% for predicting no change", "least_change_taken_as_resolved": "17%"}}}, "atoms_in_the_cell": {"Al": 30, "La": 2, "O": 63, "Ta": 6}, "density_g_per_cm3": 4.567, "youngs_modulus_gpa": 153.925, "mean_coordination": 5.053, "mean_bond_length_angstrom": 1.901, "formation_energy_ev_per_atom": -3.23, "bulk_modulus_gpa": 127.333, "shear_modulus_gpa": 59.269, "failures": [], "structure_from_the_learned_potential": {"cubic_cell_side_angstrom": 10.506, "positions_angstrom": {"Al": [[1.043, 0.293, 7.215], [9.624, 6.139, 6.11], [0.348, 8.738, 4.747], [7.052, 0.11, 1.739], [4.814, 1.424, 4.113], [0.792, 7.257, 10.323], [6.817, 2.724, 2.761], [4.743, 7.07, 4.594], [10.171, 2.512, 8.639], [2.351, 9.399, 9.286], [5.751, 2.358, 7.345], [2.787, 8.262, 6.548], [1.797, 1.226, 4.393], [2.672, 2.113, 9.364], [3.102, 6.42, 1.806], [9.184, 5.515, 9.561], [4.257, 9.256, 2.834], [8.057, 8.088, 0.549], [1.545, 5.715, 5.314], [5.089, 8.549, 0.255], [7.672, 4.225, 7.745], [6.495, 7.07, 8.557], [2.233, 3.824, 1.321], [9.773, 10.456, 10.33], [3.536, 6.212, 9.626], [5.258, 0.647, 9.376], [3.828, 4.018, 4.078], [4.124, 5.358, 6.997], [1.251, 4.803, 8.302], [10.224, 2.023, 2.13]], "La": [[9.478, 5.437, 2.444], [8.933, 1.474, 5.322]], "O": [[7.553, 5.716, 8.818], [3.211, 2.207, 3.834], [2.379, 7.589, 9.468], [0.213, 0.453, 1.427], [0.501, 3.57, 1.752], [5.495, 3.195, 4.021], [8.394, 9.776, 0.735], [2.899, 9.628, 1.767], [7.754, 7.413, 2.133], [7.401, 2.905, 6.425], [9.341, 4.027, 8.368], [9.156, 7.784, 5.275], [6.103, 8.199, 4.749], [4.311, 7.052, 0.614], [2.06, 1.018, 6.051], [10.301, 9.811, 6.076], [4.192, 9.737, 9.749], [6.471, 1.002, 0.138], [2.943, 4.648, 5.502], [6.912, 8.319, 7.365], [7.884, 9.891, 3.262], [6.178, 0.466, 7.866], [8.372, 1.909, 1.879], [10.161, 1.496, 7.265], [2.943, 5.123, 8.259], [5.316, 1.356, 5.84], [1.594, 7.591, 5.342], [10.199, 8.378, 3.101], [10.497, 5.607, 4.477], [9.396, 7.054, 0.121], [6.385, 3.52, 1.278], [9.354, 1.704, 9.979], [7.715, 10.039, 5.856], [5.489, 4.227, 6.764], [2.847, 2.431, 0.537], [1.728, 9.131, 7.607], [0.684, 9.129, 10.444], [3.816, 7.542, 3.191], [0.21, 1.85, 3.83], [5.188, 5.436, 4.39], [8.087, 5.278, 6.337], [1.429, 9.989, 3.845], [6.076, 1.156, 2.863], [6.805, 3.046, 8.859], [2.707, 5.257, 0.393], [1.45, 7.274, 1.559], [0.64, 5.405, 6.794], [4.909, 6.414, 8.458], [8.011, 3.477, 3.859], [4.32, 1.991, 8.622], [5.645, 9.344, 1.721], [6.622, 8.035, 10.036], [2.965, 4.814, 2.746], [4.217, 9.244, 6.887], [1.779, 0.601, 8.985], [9.482, 7.211, 7.624], [7.654, 5.984, 4.041], [0.456, 5.69, 9.555], [9.276, 9.791, 8.701], [4.512, 10.147, 4.316], [1.309, 3.12, 8.773], [3.883, 6.919, 6.116], [8.687, 4.348, 0.359]], "Ta": [[8.811, 8.891, 7.179], [7.594, 2.776, 0.078], [5.744, 9.971, 6.203], [7.835, 8.165, 3.853], [6.848, 4.55, 4.996], [1.081, 9.291, 2.008]]}}, "structure_relaxed_by_dft": {"cubic_cell_side_angstrom": 10.496, "positions_angstrom": {"Al": [[1.047, 0.296, 7.204], [9.622, 6.134, 6.112], [0.344, 8.719, 4.751], [7.046, 0.115, 1.733], [4.811, 1.426, 4.109], [0.788, 7.249, 10.303], [6.81, 2.726, 2.752], [4.739, 7.067, 4.592], [10.156, 2.508, 8.625], [2.344, 9.392, 9.274], [5.753, 2.35, 7.334], [2.782, 8.239, 6.556], [1.805, 1.215, 4.39], [2.665, 2.108, 9.362], [3.102, 6.412, 1.81], [9.17, 5.512, 9.544], [4.257, 9.25, 2.828], [8.048, 8.092, 0.544], [1.55, 5.685, 5.312], [5.082, 8.545, 0.25], [7.647, 4.228, 7.731], [6.485, 7.066, 8.553], [2.232, 3.817, 1.323], [9.767, 10.453, 10.323], [3.535, 6.203, 9.622], [5.255, 0.65, 9.364], [3.828, 4.013, 4.079], [4.126, 5.351, 7.003], [1.255, 4.792, 8.299], [10.215, 2.026, 2.125]], "La": [[9.481, 5.469, 2.429], [8.921, 1.464, 5.302]], "O": [[7.538, 5.712, 8.81], [3.208, 2.204, 3.824], [2.374, 7.581, 9.45], [0.208, 0.457, 1.419], [0.499, 3.57, 1.746], [5.492, 3.194, 4.014], [8.385, 9.777, 0.734], [2.9, 9.634, 1.771], [7.733, 7.425, 2.123], [7.406, 2.907, 6.412], [9.315, 4.018, 8.364], [9.161, 7.77, 5.287], [6.101, 8.188, 4.749], [4.299, 7.054, 0.617], [2.077, 1.017, 6.046], [10.292, 9.806, 6.068], [4.185, 9.729, 9.734], [6.465, 1.003, 0.137], [2.951, 4.622, 5.514], [6.91, 8.297, 7.356], [7.878, 9.904, 3.257], [6.176, 0.462, 7.856], [8.361, 1.911, 1.874], [10.157, 1.498, 7.247], [2.944, 5.108, 8.26], [5.32, 1.36, 5.83], [1.585, 7.566, 5.352], [10.166, 8.372, 3.109], [10.489, 5.585, 4.478], [9.385, 7.053, 0.119], [6.375, 3.523, 1.271], [9.344, 1.706, 9.969], [7.706, 10.012, 5.837], [5.507, 4.238, 6.762], [2.848, 2.419, 0.548], [1.725, 9.129, 7.595], [0.678, 9.118, 10.435], [3.81, 7.539, 3.19], [0.219, 1.834, 3.82], [5.185, 5.433, 4.386], [8.074, 5.289, 6.33], [1.431, 9.963, 3.847], [6.07, 1.157, 2.86], [6.787, 3.039, 8.84], [2.698, 5.252, 0.398], [1.444, 7.272, 1.556], [0.638, 5.384, 6.792], [4.9, 6.412, 8.451], [8.006, 3.479, 3.848], [4.309, 1.991, 8.612], [5.641, 9.337, 1.716], [6.615, 8.034, 10.026], [2.96, 4.814, 2.753], [4.215, 9.217, 6.883], [1.761, 0.601, 8.985], [9.481, 7.199, 7.635], [7.657, 6.001, 4.03], [0.451, 5.68, 9.547], [9.269, 9.783, 8.708], [4.516, 10.14, 4.315], [1.302, 3.114, 8.776], [3.874, 6.9, 6.109], [8.677, 4.359, 0.366]], "Ta": [[8.81, 8.882, 7.179], [7.592, 2.783, 0.067], [5.733, 9.951, 6.187], [7.847, 8.166, 3.848], [6.844, 4.55, 4.988], [1.079, 9.277, 2.003]]}}, "run_times": ["melt and quench on the learned potential PET-MAD-S 1.6 (with VASP's single points, to correct its pressure), 6 runs (100 to 101 atoms): 4,938 to 5,905 s each on 4 vCPUs (AMD EPYC, Intel Xeon).", "r²SCAN+rVV10 relaxation in VASP, 6 runs (100 to 101 atoms): 326 to 703 s each on 16 vCPUs (AMD EPYC, Intel Xeon).", "r²SCAN response to a field in VASP, 4 runs (100 to 101 atoms): 1,532 to 1,843 s each on 16 vCPUs (AMD EPYC).", "r²SCAN+rVV10 force constants in VASP, 4 runs (100 to 101 atoms): 526 to 903 s each on 16 vCPUs (AMD EPYC, Intel Xeon).", "r²SCAN+rVV10 elastic constants in VASP, 6 runs (100 to 101 atoms): 844 to 1,369 s each on 16 vCPUs (AMD EPYC, Intel Xeon).", "HSE06 levels in VASP, 4 runs (100 to 101 atoms): 163 to 249 s each on 16 vCPUs (AMD EPYC, Intel Xeon).", "r²SCAN optical spectrum in VASP, 4 runs (100 to 101 atoms): 662 to 944 s each on 16 vCPUs (AMD EPYC)."]}